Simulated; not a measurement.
{"formula": "C10H12ClCuNO4", "space_group": "P-1", "property": "refractive index and optical absorption", "method": {"name": "r²SCAN+rVV10 by independent particles, moved to HSE06's gap, without excitons, local fields, phonons or spin–orbit coupling", "program": "dft", "known_error": "We have no test on magnets, and in our tests on 54 other crystals with direct gaps over 1.2 eV, it missed the refractive index measured below the gap by 3% on average."}, "notes": ["The onsets share the error of HSE06's gap. In our tests on nine magnetic oxides of copper, HSE06's gap was always wider than the measured one, by 1.4 eV on average.", "Coordinates of k are in the reciprocal axes of the conventional cell.", "The remaining notes are on the crystal's structure and ground state.", "r²SCAN binds monovalent Cu in oxides too weakly against divalent Cu and the metal, by about 0.1 eV for each Cu atom in our test against measurement. So it makes Cu₂O unstable against CuO and Cu, though the real one is stable.", "Without a U, the gap in r²SCAN+rVV10 of a compound with moments on an open d shell can be several times too narrow.", "r²SCAN+rVV10 can choose the wrong magnetic order, or give one to a crystal that really has none."], "caution": "Some of these results are doubtful; see the notes after them.", "structure": {"cell": {"a": 7.578, "b": 7.708, "c": 10.888, "alpha": 98.07, "beta": 115.37, "gamma": 98.76}, "sites": [["N", "2i", 0.1002, 0.1277, 0.2363], ["H", "2i", -0.0173, 0.2944, 0.9486], ["H", "2i", 0.2776, 0.522, 0.5673], ["H", "2i", 0.2572, 0.867, 0.8367], ["H", "2i", 0.3179, 0.8331, 1.0082], ["H", "2i", 0.1765, 0.4889, 0.3836], ["H", "2i", 0.3243, 0.2599, -0.0065], ["H", "2i", 0.4136, 0.6387, 0.4915], ["H", "2i", 0.3647, 0.0594, 0.3517], ["H", "2i", 0.3357, 0.7361, 0.2453], ["H", "2i", 0.476, 0.8546, 0.7938], ["H", "2i", 0.5589, 0.45, 0.7238], ["H", "2i", 0.4222, 0.6356, 0.1291], ["Cu", "2i", 0.0169, 0.0356, 0.3941], ["C", "2i", -0.0042, 0.1933, 0.1261], ["C", "2i", 0.0721, 0.2426, 0.0369], ["C", "2i", 0.2096, 0.7905, 0.898], ["C", "2i", 0.1642, 0.74, 0.4848], ["C", "2i", 0.2653, 0.5873, 0.483], ["C", "2i", 0.3459, 0.2025, 0.6717], ["C", "2i", 0.2631, 0.224, 0.0626], ["C", "2i", 0.2851, 0.1118, 0.2611], ["C", "2i", 0.3724, 0.1588, 0.1781], ["C", "2i", 0.5493, 0.3282, 0.7629], ["O", "2i", 0.1142, 0.7717, 0.5812], ["O", "2i", 0.137, 0.8274, 0.3907], ["O", "2i", 0.2533, 0.1263, 0.7301], ["O", "2i", 0.2827, 0.1817, 0.5416], ["Cl", "2i", 0.2114, 0.558, 0.8432]], "relaxed_in": "r²SCAN+rVV10", "starting_structure": "a measured one from the Crystallography Open Database"}, "values": {"refractive_index_at_long_wavelengths": 1.65, "electronic_permittivity": 2.72, "refractive_index_at_589_nm": 1.67, "refractive_index_at_589_nm_by_polarisation": {"at 41° from b": 1.58, "at 38° from c": 1.71, "at 12° from a": 1.72}, "birefringence_at_long_wavelengths": 0.135, "birefringence_at_589_nm": 0.143, "abbe_number": 45, "onset_of_direct_absorption_at_1_per_μm_eV": 4.48, "onset_above_band_gap_eV": 0.33, "onset_of_direct_absorption_at_10_per_μm_eV": 4.53, "direct_absorption_at_589_nm_per_μm": 0, "efficiency_of_an_ideal_solar_cell_0.5_μm_thick_by_direct_absorption_percent": 0.0}, "ground_state": {"method": "r²SCAN+rVV10", "program": "dft", "energy_above_hull_meV_per_atom": 219, "magnetic_order": "antiferromagnetic"}, "notes_on_the_results": {"notes": ["Every transition is moved up by 2.60 eV, which makes the least direct gap 4.19 eV, as in HSE06. The band gap in HSE06 is 4.15 eV, and without phonons nothing is absorbed between the two.", "The transition across r²SCAN+rVV10's least direct gap, at the zone-boundary point k = (0.5, −0.5, 0), is forbidden or nearly so: its Kane energy 2|p|²/m is under 0.01 eV. No transition at that point up to 3.0 eV higher has a mean Kane energy of 1 eV.", "Some polarisation reaches 1 per μm at 4.47 eV, and each has done so by 5.15 eV. But they don't all reach it at once until 5.84 eV.", "Up to 11 eV, the mean ε₂, smoothed by 0.1 eV, has 8 peaks, of which the lowest in energy and the most prominent are 0.18 at 4.5 eV, 3.6 at 7.3 eV, 2.5 at 8.5 eV and 2.6 at 9.5 eV.", "The shift exceeds the gap that it corrects, so the strength of the absorption near the edge is uncertain. Where that absorption is strong, the index is uncertain too, even at long wavelengths. In a magnet one shift for all transitions is crude, and those within an ion's own shell, which colour many such crystals, are missing. Local fields, which are strong in a molecule or a molecular ion, would lower the index most along its bonds, and can halve the birefringence, though they hardly changed a carbonate's.", "The remaining notes are on the crystal's structure and ground state.", "The crystal's relaxation moved far from the starting structure.", "Its volume ends 10% smaller than in the measured structure from which it began. The calculation leaves out thermal and zero-point expansion."]}, "run_times": {"this_property": ["HSE06 single point with band energies (58 atoms, 18 k-points, bands at 6 k-points, spin-polarised): 73 s on 32 vCPUs (Intel Xeon).", "r²SCAN+rVV10 single point with independent-particle optics (58 atoms, 75 k-points, 244 bands, k·p interpolation between the k-points, spin-polarised): 5.4 min on 16 vCPUs (Intel Xeon).", "r²SCAN+rVV10 single point with independent-particle optics (58 atoms, 75 k-points, 1 k-point for the optics, 75 empty bands, spin-polarised): 4.2 min on 16 vCPUs (Intel Xeon).", "Together these used 3.2 vCPU-hours."]}}